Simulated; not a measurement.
{"formula": "CsK2CuO2", "space_group": "I4/mmm", "property": "band gap", "method": {"name": "HSE06, without phonons or spin–orbit coupling, but for the values that name the coupling", "program": "dft", "known_error": "In our tests on 80 compounds of Cu or Ag, HSE06 missed the measured gap by 0.35 eV on average, and was usually too narrow."}, "notes": ["HSE06's band edges were sought on its k-mesh, at points where the ground state's bands lie at or near their edges, and where its own levels pointed to a narrower gap. So a place that symmetry doesn't fix is usually taken from those bands, and is only rough.", "Coordinates of k are in the reciprocal axes of the conventional cell.", "The remaining notes are on the crystal's structure and ground state.", "r²SCAN binds monovalent Cu in oxides too weakly against divalent Cu and the metal, by about 0.1 eV for each Cu atom in our test against measurement. So it makes Cu₂O unstable against CuO and Cu, though the real one is stable."], "caution": "The crystal's structure or ground state is in some doubt; see the notes after the results.", "structure": {"cell": {"a": 5.274, "c": 9.666}, "sites": [["Cs", "2a", 0, 0, 0], ["K", "4d", 0, 0.5, 0.25], ["Cu", "2b", 0, 0, 0.5], ["O", "4e", 0, 0, 0.3155]], "relaxed_in": "r²SCAN", "starting_structure": "a calculated one, made by putting other elements into a structure from the Materials Project or the Crystallography Open Database and relaxing it with the learned potential PET-OMat"}, "values": {"band_gap_eV": 2.93, "gap_type": "indirect", "valence_top_at": "zone-boundary point k = (0, 0, 1)", "conduction_bottom_at": "near k = (0.5, 0, 0)", "least_direct_gap_eV": 3.05, "least_direct_gap_at": "near k = (0.5, 0, 0)", "band_gap_with_spin_orbit_eV": 2.89}, "ground_state": {"method": "r²SCAN", "program": "dft", "energy_above_hull_meV_per_atom": 14, "band_gap_eV": 1.83, "magnetic_order": "none"}, "notes_on_the_results": {"notes": ["The gap with spin–orbit coupling is HSE06's, less the 0.04 eV that the coupling takes from the gap in r²SCAN on this structure.", "The remaining notes are on the crystal's structure and ground state.", "The crystal's relaxation began in space group I4mm with 6 atoms in the primitive cell, and ended within 0.03 Å of the higher symmetry of space group I4/mmm.", "The crystal lies 14 meV per atom above another structure of this formula, one from our own calculations in space group Pnma."]}, "run_times": {"this_property": ["HSE06 single point with band energies (6 atoms, 75 k-points, bands at 5 k-points): 9 s on 16 vCPUs (Intel Xeon).", "r²SCAN+SOC single point with band energies (6 atoms, 75 k-points, with a search for the band edges over many further k-points): 15 s on 16 vCPUs (Intel Xeon).", "Together these used 6.4 vCPU-minutes.", "Of these, the runs added for a study of the band edges with spin–orbit coupling (methods run: r²SCAN+SOC) used 4.0 vCPU-minutes.", "A calculation may also rest on runs that weren't added for it."]}}